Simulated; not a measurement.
{"formula": "KScMo2O8", "space_group": "P-3m1", "property": "effective masses", "method": {"name": "r²SCAN without spin–orbit coupling or phonons, as the bare bands' conductivity masses, averaged over each edge's carriers at 300 K", "program": "The DFT code and BoltzTraP2 26.3.1", "known_error": "We have no test on bands as narrow as its holes', whose masses depend strongly on the functional, and whose real carriers often hop as small polarons, while in our tests the electrons' masses of 12 semiconductors were 8% off HSE06's."}, "notes": ["A carrier's mass is the harmonic mean over directions.", "The distance to the next band is the least at one k-point, among the states within 0.1 eV of the edge.", "The remaining notes are on the crystal's structure and ground state.", "In a wide-gap oxide of Ti, V, Nb, Ta, Mo or W, the gap in r²SCAN is typically 0 to 15% below the measured edge of absorption, by our tests."], "structure": {"cell": {"a": 5.793, "c": 7.171}, "sites": [["K", "1a", 0, 0, 0], ["Sc", "1b", 0, 0, 0.5], ["Mo", "2d", "1/3", "2/3", 0.2441], ["O", "2d", "1/3", "2/3", 0.0042], ["O", "6i", 0.1652, 0.8348, 0.3232]], "relaxed_in": "r²SCAN", "starting_structure": "a calculated one from the Materials Project"}, "values": {"electron_mass_mₑ": 1.4, "electron_masses_by_direction_mₑ": {"in the ab plane": 1.0, "along c": 5.7}, "electron_density_of_states_mass_mₑ": 2.6, "effective_density_of_conduction_states_at_300_K_per_cm3": 1e+20, "conduction_bottom_at": "Γ", "distance_to_the_next_conduction_band_eV": 0.0, "hole_mass_mₑ": 3.5, "hole_masses_by_direction_mₑ": {"in the ab plane": 2.8, "along c": 7.6}, "hole_density_of_states_mass_mₑ": 8.9, "effective_density_of_valence_states_at_300_K_per_cm3": 6.6e+20, "valence_top_at": "Γ", "distance_to_the_next_valence_band_eV": 0.01}, "ground_state": {"method": "r²SCAN", "program": "dft", "energy_above_hull_meV_per_atom": 0, "magnetic_order": "none"}, "notes_on_the_results": {"notes": ["Two bands meet at the conduction bottom."]}, "run_times": {"this_property": ["r²SCAN single point with band energies (12 atoms, 4×4×4 k-mesh, bands at 38 k-points): 10 s on 4 vCPUs (AMD EPYC).", "r²SCAN single point with band energies, 4 runs (12 atoms, 4×4×4 k-mesh): from 7 s (bands at 217 k-points) to 13 s (bands at 320 k-points) on 16 vCPUs (AMD EPYC), summing to 39 s.", "BoltzTraP2, band interpolation and Boltzmann transport (12 atoms, 8 bands, 484 irreducible k-points): 7 s on 4 vCPUs (AMD EPYC).", "Together these used 12 vCPU-minutes."]}}